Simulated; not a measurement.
{"formula": "Pb2V3O9", "space_group": "P1", "property": "electric field gradients and quadrupole couplings", "method": {"name": "r²SCAN+U (U = 1 eV on V)", "program": "dft", "known_error": "In our tests on 74 crystals, none a known magnet or with a U, 83 quadrupole couplings lay typically 10% from the measured ones, but small ones can be far off, and in four salts with nearly degenerate d orbitals Fe's Mössbauer splittings were mostly 1.6 to 3 times too large."}, "notes": ["The gradients are for atoms at rest. Vzz is the tensor's principal value of largest size. A coupling is the size of eQVzz/h, for the isotope's tabulated quadrupole moment Q (Stone, IAEA, INDC(NDS)-0833, 2021). A site's number counts its element's sites in the structure's order.", "Spin–orbit coupling is left out, which can move the gradients at and beside Pb. In our tests it moved some heavy elements' by next to nothing, and Bi's in Bi₂Se₃ by over half.", "We haven't compared a gradient at Pb1, Pb2, Pb3 and Pb4 with measurement, so the known error doesn't cover it.", "The gradients are those of the magnetic state, whose order, uneven filling of the orbitals or slight distortion can give a site a gradient or an asymmetry that the structure's symmetry forbids. Where it makes a site's atoms differ, the largest is given. An NQR line leaves out the hyperfine field of that order, which would split it.", "The remaining notes are on the crystal's structure and ground state.", "r²SCAN+U can choose the wrong magnetic order, or give one to a crystal that really has none.", "A U can give moments to a compound with one d electron that really has none, as it does the metal SrVO₃, and VO₂, whose ions really pair."], "caution": "Some of these results are doubtful; see the notes after them.", "values": {"sites": {"Pb1": {"Vzz_1e21_V_per_m2": -14.6, "asymmetry": 0.39}, "Pb2": {"Vzz_1e21_V_per_m2": -16.5, "asymmetry": 0.52}, "Pb3": {"Vzz_1e21_V_per_m2": -17.6, "asymmetry": 0.63}, "Pb4": {"Vzz_1e21_V_per_m2": -15.2, "asymmetry": 0.22}, "V1": {"Vzz_1e21_V_per_m2": -1.45, "asymmetry": 0.63, "Vzz_axis": "at 57° to its shortest bond (to O)", "isotope": "51V", "quadrupole_coupling_size_MHz": 1.82, "highest_NQR_line_MHz": 0.374}, "V2": {"Vzz_1e21_V_per_m2": 5.85, "asymmetry": 0.2, "Vzz_axis": "towards a neighbouring O", "isotope": "51V", "quadrupole_coupling_size_MHz": 7.35, "highest_NQR_line_MHz": 1.57}, "V3": {"Vzz_1e21_V_per_m2": 6.38, "asymmetry": 0.13, "Vzz_axis": "towards a neighbouring O", "isotope": "51V", "quadrupole_coupling_size_MHz": 8.02, "highest_NQR_line_MHz": 1.72}, "V4": {"Vzz_1e21_V_per_m2": 1.5, "asymmetry": 0.73, "Vzz_axis": "at 43° to its shortest bond (to O)", "isotope": "51V", "quadrupole_coupling_size_MHz": 1.88, "highest_NQR_line_MHz": 0.381}, "V5": {"Vzz_1e21_V_per_m2": 2.9, "asymmetry": 0.08, "Vzz_axis": "at 60° to its shortest bond (to O)", "isotope": "51V", "quadrupole_coupling_size_MHz": 3.64, "highest_NQR_line_MHz": 0.78}, "V6": {"Vzz_1e21_V_per_m2": 2.88, "asymmetry": 0.17, "Vzz_axis": "at 56° to its shortest bond (to O)", "isotope": "51V", "quadrupole_coupling_size_MHz": 3.63, "highest_NQR_line_MHz": 0.775}, "O1": {"Vzz_1e21_V_per_m2": 3.76, "asymmetry": 0.22, "isotope": "17O", "quadrupole_coupling_size_MHz": 2.33, "highest_NQR_line_MHz": 0.692}, "O2": {"Vzz_1e21_V_per_m2": 3.56, "asymmetry": 0.47, "isotope": "17O", "quadrupole_coupling_size_MHz": 2.2, "highest_NQR_line_MHz": 0.635}, "O3": {"Vzz_1e21_V_per_m2": 2.9, "asymmetry": 0.91, "isotope": "17O", "quadrupole_coupling_size_MHz": 1.79, "highest_NQR_line_MHz": 0.481}, "O4": {"Vzz_1e21_V_per_m2": 3.21, "asymmetry": 0.45, "isotope": "17O", "quadrupole_coupling_size_MHz": 1.98, "highest_NQR_line_MHz": 0.574}, "O5": {"Vzz_1e21_V_per_m2": 2.87, "asymmetry": 0.28, "isotope": "17O", "quadrupole_coupling_size_MHz": 1.78, "highest_NQR_line_MHz": 0.525}, "O6": {"Vzz_1e21_V_per_m2": 1.06, "asymmetry": 0.78, "isotope": "17O", "quadrupole_coupling_size_MHz": 0.656, "highest_NQR_line_MHz": 0.18}, "O7": {"Vzz_1e21_V_per_m2": 3.14, "asymmetry": 0.26, "isotope": "17O", "quadrupole_coupling_size_MHz": 1.94, "highest_NQR_line_MHz": 0.575}, "O8": {"Vzz_1e21_V_per_m2": 2.82, "asymmetry": 0.55, "isotope": "17O", "quadrupole_coupling_size_MHz": 1.74, "highest_NQR_line_MHz": 0.496}, "O9": {"Vzz_1e21_V_per_m2": 1.03, "asymmetry": 0.81, "isotope": "17O", "quadrupole_coupling_size_MHz": 0.639, "highest_NQR_line_MHz": 0.174}, "O10": {"Vzz_1e21_V_per_m2": 3.05, "asymmetry": 0.21, "isotope": "17O", "quadrupole_coupling_size_MHz": 1.89, "highest_NQR_line_MHz": 0.562}, "O11": {"Vzz_1e21_V_per_m2": 2.9, "asymmetry": 0.62, "isotope": "17O", "quadrupole_coupling_size_MHz": 1.79, "highest_NQR_line_MHz": 0.505}, "O12": {"Vzz_1e21_V_per_m2": -2.79, "asymmetry": 1.0, "isotope": "17O", "quadrupole_coupling_size_MHz": 1.73, "highest_NQR_line_MHz": 0.458}, "O13": {"Vzz_1e21_V_per_m2": 3.33, "asymmetry": 0.57, "isotope": "17O", "quadrupole_coupling_size_MHz": 2.06, "highest_NQR_line_MHz": 0.586}, "O14": {"Vzz_1e21_V_per_m2": 3.53, "asymmetry": 0.22, "isotope": "17O", "quadrupole_coupling_size_MHz": 2.18, "highest_NQR_line_MHz": 0.649}, "O15": {"Vzz_1e21_V_per_m2": 0.73, "asymmetry": 0.59, "isotope": "17O", "quadrupole_coupling_size_MHz": 0.453, "highest_NQR_line_MHz": 0.128}, "O16": {"Vzz_1e21_V_per_m2": -2.51, "asymmetry": 0.84, "isotope": "17O", "quadrupole_coupling_size_MHz": 1.55, "highest_NQR_line_MHz": 0.422}, "O17": {"Vzz_1e21_V_per_m2": -2.78, "asymmetry": 0.79, "isotope": "17O", "quadrupole_coupling_size_MHz": 1.72, "highest_NQR_line_MHz": 0.471}, "O18": {"Vzz_1e21_V_per_m2": 0.86, "asymmetry": 0.29, "isotope": "17O", "quadrupole_coupling_size_MHz": 0.533, "highest_NQR_line_MHz": 0.157}}}, "structure": {"cell": {"a": 6.998, "b": 7.432, "c": 8.976, "alpha": 101.89, "beta": 103.27, "gamma": 116.12}, "sites": [["Pb", "1a", 0, 0, 0], ["Pb", "1a", 0.2332, 0.7165, 0.3355], ["Pb", "1a", 0.5862, 0.56, 0.1478], ["Pb", "1a", 0.817, 0.2656, 0.4792], ["V", "1a", 0.2634, 0.2267, 0.4022], ["V", "1a", 0.4053, 0.6627, 0.7296], ["V", "1a", 0.4149, 0.1733, 0.7514], ["V", "1a", 0.5569, 0.043, 0.0783], ["V", "1a", 0.8208, 0.7858, 0.5618], ["V", "1a", 1.0028, 0.4829, 0.9197], ["O", "1a", 0.0766, 0.023, 0.6564], ["O", "1a", 0.1165, 0.541, 0.7713], ["O", "1a", 0.195, 0.4681, 0.068], ["O", "1a", 0.23, 0.4302, 0.5124], ["O", "1a", 0.3892, 0.3135, 0.2745], ["O", "1a", 0.3812, 0.8487, 0.6691], ["O", "1a", 0.3873, 0.1078, 0.9503], ["O", "1a", 0.4276, 0.1573, 0.5309], ["O", "1a", 0.4512, 0.4145, 0.8135], ["O", "1a", 0.4373, 0.9556, 0.209], ["O", "1a", 0.5871, 0.8381, 0.9655], ["O", "1a", 0.6266, 0.7984, 0.4132], ["O", "1a", 0.7035, 0.7221, 0.707], ["O", "1a", 0.7428, 0.2498, 0.8276], ["O", "1a", 0.812, 0.2618, 0.1935], ["O", "1a", 0.867, 0.5977, 0.4632], ["O", "1a", 0.9625, 0.6748, 0.0192], ["O", "1a", 1.0086, 1.0069, 0.2853]], "relaxed_in": "r²SCAN+U (U = 1 eV on V)", "starting_structure": "a measured one from the Crystallography Open Database"}, "ground_state": {"method": "r²SCAN+U", "program": "dft", "energy_above_hull_meV_per_atom": 2, "magnetic_order": "antiferromagnetic"}, "notes_on_the_results": {"notes": ["By Löwdin's projections, V2's d orbitals hold 3.18 electrons, and dxy + dx²−y² − (dxz + dyz)/2 − dz² is +0.41, with z along the axis of Vzz; V3's d orbitals hold 3.18 electrons, and dxy + dx²−y² − (dxz + dyz)/2 − dz² is +0.42, with z along the axis of Vzz; V5's d orbitals hold 3.24 electrons, and dxy + dx²−y² − (dxz + dyz)/2 − dz² is +0.05, with z along the axis of Vzz. These counts move charge from anions to cations, so they compare only between sites with like neighbours, and to about 0.03 electron. A positive imbalance makes Vzz more positive, but uneven p orbitals, which aren't counted, often outweigh it.", "Where the asymmetry is near 1, Vzz's sign and axis say little.", "The remaining notes are on the crystal's structure and ground state.", "The electrons with a U may settle in several states, and this is the lowest that a search found in this cell."]}, "run_times": {"this_property": ["r²SCAN+U single point with electric field gradients (56 atoms, 48 k-points, spin-polarised): 3.1 min on 16 vCPUs (AMD EPYC).", "r²SCAN+U single point (56 atoms, 48 k-points, spin-polarised): 4.5 min on 16 vCPUs (AMD EPYC).", "Together these used 2.0 vCPU-hours."]}}